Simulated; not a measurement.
{"formula": "In6WO12", "space_group": "R-3", "property": "point defect", "of": {"defect": "Cr on In's site"}, "method": {"name": "HSE06 supercell at one k-point, with the atoms relaxed from where r²SCAN left them after a search in PBEsol, and corrected for its size, with r²SCAN's changes of energy in a larger supercell of 152 atoms", "program": "VASP 6.6.1, with our DFT code for the band gap and the permittivities, and pydefect 0.10.1 for the correction", "known_error": "Twelve levels of V to Ni in five semiconductors, none an oxide or halide, lay 0.2 eV too near the valence band on average and up to 0.75; those tests had no larger supercell and no relaxation in the hybrid."}, "notes": ["Charges from +3 to −1 were calculated, in a supercell of 76 atoms whose images lie 9.5 Å apart. There, at one mean-value k-point, away from Γ, VASP relaxed 47 defect structures with PBEsol, and then, with r²SCAN, the best at each charge that the defect held. A relaxation stops, often at its first step in the second functional, once it is predicted to gain under 4 meV more in the first or 8 meV in the second, and that gain is counted. One that runs out of steps may have up to 50 meV left. The size correction (after Kumagai and Oba) uses a static permittivity of 18 to 45 by axis.", "Only the nearest neighbours are listed, so longer bonds may be left out.", "In such a compound of W, HSE06's gap may be too wide as well as too narrow, and the levels' depths err with it.", "The remaining notes are on the crystal's structure and ground state.", "The gap in r²SCAN is typically 20 to 30% too narrow, by our tests."], "caution": "Some of these results are doubtful; see the notes after them.", "values": {"host_band_gap_eV": 3.76, "stable_charges": [3, 2, 1, 0], "further_charges_may_be_stable": true, "transition_levels": [{"charges": "+3/+2", "above_valence_band_eV": 1.02, "below_conduction_band_eV": 2.73}, {"charges": "+2/+1", "above_valence_band_eV": 1.4, "below_conduction_band_eV": 2.36}, {"charges": "+1/0", "above_valence_band_eV": 1.7, "below_conduction_band_eV": 2.06}], "capture_of_a_carrier": {"charge_before": 1, "captures": "electron", "zero_phonon_line_eV": 2.06, "relaxation_energy_eV": 1.65, "mean_phonon_energy_meV": 68, "huang_rhys_factor": 24.3, "classical_barrier_to_nonradiative_capture_eV": 0.03, "emission_peak_if_radiative_eV": null, "emission_width_at_300_K_eV": null}}, "structure": {"cell": {"a": 9.517, "c": 8.951}, "sites": [["In", "18f", 0.0331, 0.2492, 0.6442], ["W", "3a", 0, 0, 0], ["O", "18f", 0.0167, 0.1766, 0.8813], ["O", "18f", 0.0193, 0.2186, 0.3945]], "relaxed_in": "r²SCAN", "starting_structure": "a measured one from the Crystallography Open Database"}, "ground_state": {"method": "r²SCAN", "program": "our DFT code", "energy_above_hull_meV_per_atom": 7, "magnetic_order": "none"}, "notes_on_the_results": {"notes": ["VASP then relaxed the perfect cell and six of the defect's structures in HSE06, on the same lattice. The perfect cell's atoms moved by up to 0.02 Å, which gained 0.05 eV, and the defect's structures were given the same moves beforehand. The valence-band top is the perfect cell's highest level, moved by r²SCAN's step from its k-point to the true top. The gap of 3.76 eV is HSE06's by our DFT code on r²SCAN's structure, plus the 0.06 eV by which relaxing widened it at the cell's k-point. These values leave out spin–orbit coupling, which hardly changes the ground state's gap.", "With r²SCAN, VASP also relaxed the states that are stable or nearly so in a larger supercell, of 152 atoms whose images lie 12.5 Å apart, and corrected them likewise. That changed their energies by +0.20 eV at +3, +0.05 eV at +2, +0.07 eV at +1 and −0.03 eV at 0. HSE06 wasn't run in that cell, and its energies at those charges are given the same changes. A still larger cell might move a level by up to as much again, either way.", "As the Fermi level rises through the gap, the defect's charge goes from +3 to +2, then +1, then 0. (+3/+2) lies 1.02 eV above the valence-band top and 2.73 eV below the conduction-band bottom. (+2/+1) lies 1.40 eV above the valence-band top and 2.36 eV below the conduction-band bottom. (+1/0) lies 1.70 eV above the valence-band top and 2.06 eV below the conduction-band bottom. No negative state was found to be stable in the gap.", "Counting from the valence-band top, the study from r²SCAN's energies, in HSE06's gap of 3.70 eV on r²SCAN's structure, has (+3/+2) at 1.49 eV; (+2/+1) at 1.83 eV; (+1/0) at 2.10 eV.", "At a charge of +3, it has 4 O at 1.60 to 1.67 Å, where In had 6 O at 2.07 to 2.30 Å (of which 2 O are now 2.61 to 3.25 Å away), and lies 0.5 Å off the site, and one O atom has moved 1.0 Å towards the defect's site. At a charge of +2, with one unpaired electron and 83% of the atoms' spin on one Cr, it has 5 O at 1.64 to 2.29 Å, where In had 6 O at 2.07 to 2.30 Å (of which 1 O is now 3.13 Å away), and lies 0.4 Å off the site, and one O atom has moved 0.8 Å towards the defect's site. At a charge of +1, with two unpaired electrons and 91% of the atoms' spin on one Cr, it has 5 O at 1.77 to 2.09 Å, where In had 6 O at 2.07 to 2.30 Å (of which 1 O is now 3.02 Å away), and lies 0.4 Å off the site. At a charge of 0, with three unpaired electrons and 95% of the atoms' spin on one Cr, it has 5 O at 1.90 to 2.08 Å, where In had 6 O at 2.07 to 2.30 Å (of which 1 O is now 2.87 Å away), and lies 0.3 Å off the site.", "At a charge of −1 the run of a structure that isn't among the stable ones in r²SCAN didn't finish soundly, and is left out.", "The defect's own relaxation in HSE06 gained 0.15 eV at +3, 0.09 eV at +2, 0.04 eV at +1, 0.02 eV at 0 and 0.34 eV at −1.", "At a charge of +1 the defect can capture an electron from the conduction-band bottom, which frees 2.06 eV. The atoms then move, by 3.9 amu^½ Å in mass-weighted distance, and give 1.65 eV to phonons, so the emission peaks at 0.41 eV. Of that relaxation, 0.35 eV is the correction for the cell's size, mostly for the ions' polarisation beyond it. The motion and its forces are only those within the cell. By the forces that set off that motion, the phonons' mean energy is 68 meV, and so the Huang–Rhys factor is 24. That makes the band 0.79 eV wide at half its height in the cold, and 0.85 eV at 300 K. The two states' parabolas cross 0.03 eV up, which is the classical barrier to capture without light. Any error in HSE06's gap passes into these energies. Stiff modes rule the phonons' mean energy, so the Huang–Rhys factor is a lower bound. This isn't the light of a transition within Cr's own d or f shells, which wasn't calculated. By these energies so much of what the capture frees goes to phonons that it would hardly give light, so its peak and width are only for information. In our one test, HSE06 put the emission of C in GaN 0.6 eV too low.", "At a charge of +1 at least one starting structure didn't settle, or rearranged the whole cell, and is left out. Where Cr has a partly filled d or f shell, its levels are less sure, since its starting structures and spins come from semilocal functionals, and a hybrid too can misplace such a shell."]}, "run_times": {"this_property": ["Our DFT code, r²SCAN single point (19 atoms, 54 k-points): 5 s on 4 vCPUs (Intel Xeon 6975P-C).", "Our DFT code, HSE06 single point with band energies (19 atoms, 54 k-points, bands at 2 k-points): 58 s on 16 vCPUs (AMD EPYC).", "Our DFT code, r²SCAN single point with band energies (19 atoms, 100 k-points, bands at 4 k-points): 14 s on 4 vCPUs (Intel Xeon Platinum 8488C).", "Our DFT code, r²SCAN DFPT Γ-point phonons, permittivity and Born charges with their ground state (19 atoms, 81 k-points, further k-points of its own for the field's response): 52 s on 16 vCPUs (AMD EPYC).", "pydefect, finite-size charge corrections, 52 runs: 2 to 4 s each on 4 vCPUs, summing to 2.0 min.", "Its runs, timed or not, include those on the perfect crystal, and the semilocal search for the defect's structures."]}}